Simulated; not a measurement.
{"formula": "SrVO3", "space_group": "I4/mcm", "property": "Raman spectrum", "method": {"name": "harmonic modes at Γ, from force constants by displacements in r²SCAN+U", "program": "The DFT code, with our own scripts for the modes and their symmetries", "known_error": "In our tests on 11 magnets with a gap, ten of them with a U, half of 62 measured Raman lines were met within 1.2%, and nine in ten within 3.8%."}, "notes": ["Only a few kinds of bond are examined in naming a mode's motion, so it may also stretch others.", "The magnetic order has less symmetry than the atoms, and the modes are averaged over its domains, so any splitting that it causes is left out.", "Scattering by magnons is left out.", "The k-points can move a metal's low modes far: in our tests a denser mesh raised one by half in one metal, and made a large imaginary one real in another.", "The remaining notes are on the crystal's structure and ground state.", "r²SCAN+U can choose the wrong magnetic order, or give one to a crystal that really has none.", "A U can give moments to a compound with one d electron that really has none, as it does the metal SrVO₃, and VO₂, whose ions really pair.", "With a U, an order of the d orbitals can distort a crystal far more than it really does."], "structure": {"cell": {"a": 5.403, "c": 7.871}, "sites": [["Sr", "4a", 0, 0, 0.25], ["V", "4d", 0, 0.5, 0], ["O", "4b", 0, 0.5, 0.25], ["O", "8h", 0.2416, 0.7416, 0]], "relaxed_in": "r²SCAN+U (U = 1 eV on V)", "starting_structure": "a calculated one from the Open Quantum Materials Database"}, "values": {"lines_allowed_by_symmetry": 7, "strongest_line_cm-1": null, "strongest_line_percent_of_area": null, "strongest_line_efficiency_1e-9_per_cm_per_sr": null, "total_efficiency_1e-9_per_cm_per_sr": null, "lines": [{"frequency_cm-1": 53, "symmetry": "B1g", "kinetic_energy_and_motion": "O 100%"}, {"frequency_cm-1": 76, "symmetry": "Eg", "kinetic_energy_and_motion": "O 100%"}, {"frequency_cm-1": 147, "symmetry": "Eg", "kinetic_energy_and_motion": "Sr 100%"}, {"frequency_cm-1": 405, "symmetry": "Eg", "kinetic_energy_and_motion": "O 100%"}, {"frequency_cm-1": 509, "symmetry": "A1g", "kinetic_energy_and_motion": "O 100%; stretches V–O"}, {"frequency_cm-1": 540, "symmetry": "B2g", "kinetic_energy_and_motion": "O 100%; stretches V–O"}, {"frequency_cm-1": 762, "symmetry": "B2g", "kinetic_energy_and_motion": "O 100%; stretches V–O"}], "optical_modes_by_where_symmetry_allows_them": {"Raman": "A1g + B1g + 2B2g + 3Eg", "infrared": "3A2u + 5Eu", "neither Raman nor infrared": "2A2g + 2B1u"}}, "ground_state": {"method": "r²SCAN+U", "program": "dft", "energy_above_hull_meV_per_atom": 0, "magnetic_order": "antiferromagnetic"}, "notes_on_the_results": {"notes": ["The lines' areas aren't calculated. The DFT code gives a magnet's only in a GGA, and in PBEsol without a U this one has no gap, or almost none.", "A separate calculation of its harmonic spectrum, by frozen waves, found no imaginary mode at its own wavevectors.", "The remaining notes are on the crystal's structure and ground state.", "The crystal's relaxation began in space group C2/m with 10 atoms in the primitive cell, and ended within 0.03 Å of the higher symmetry of space group I4/mcm."]}, "run_times": {"this_property": ["r²SCAN+U finite-difference Γ-point phonons with their ground state (20 atoms, 405 k-points, spin-polarised): 2.2 h on 16 vCPUs (Intel Xeon).", "PBEsol single point (20 atoms, 36 k-points, spin-polarised): 15 s on 4 vCPUs (Intel Xeon).", "Together these used 34 vCPU-hours."]}}